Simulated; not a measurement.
{"formula": "C4H16B10", "space_group": "C2/c", "property": "band gap under pressure", "method": {"name": "r²SCAN+rVV10, from cells of slightly less and more volume with the shape and atoms relaxed, at 0 K", "program": "dft", "known_error": "In our tests of r²SCAN on nine mostly stiff crystals without moments, the gap's dE/d ln V was on average 1.0 eV from the measured one and its dE/dP 7 meV per GPa, though a soft crystal's error per GPa can be many times that."}, "notes": ["Its molecules, chains or layers are only weakly bound to one another, so the modulus, and any slope per GPa, is rough.", "The remaining notes are on the crystal's structure and ground state.", "In a crystal of molecules, the gap in r²SCAN+rVV10 was typically 35 to 45% narrower than by G₀W₀ in our tests."], "caution": "Some of these results are doubtful; see the notes after them.", "structure": {"cell": {"a": 14.473, "b": 6.728, "c": 11.276, "beta": 113.63}, "sites": [["C", "8f", 0.0006, 0.0265, 0.3215], ["C", "8f", 0.2, 0.0691, 0.85], ["H", "8f", 0.0009, 0.1182, 0.8635], ["H", "8f", 0.0012, 0.4225, 0.8877], ["H", "8f", 0.1097, 0.193, 0.0886], ["H", "8f", 0.1134, 0.1934, 0.5236], ["H", "8f", 0.1867, 0.4381, 0.3443], ["H", "8f", 0.2025, 0.1531, 0.7685], ["H", "8f", 0.1931, 0.176, 0.9188], ["H", "8f", 0.2272, 0.4949, 0.6028], ["B", "8f", 0.0007, 0.4306, 0.3289], ["B", "8f", 0.0659, 0.2177, 0.1565], ["B", "8f", 0.0681, 0.2176, 0.4108], ["B", "8f", 0.1093, 0.3494, 0.305], ["B", "8f", 0.1116, 0.0854, 0.3059]], "relaxed_in": "r²SCAN+rVV10", "starting_structure": "a measured one from the Crystallography Open Database"}, "values": {"gap_slope_with_pressure_meV_per_GPa": -167, "gap_slope_with_log_volume_eV": 1.78, "least_direct_gap_slope_with_log_volume_eV": 1.78, "hydrostatic_bulk_modulus_GPa": 10.6}, "ground_state": {"method": "r²SCAN+rVV10", "program": "dft", "energy_above_hull_meV_per_atom": 2, "band_gap_eV": 6.26, "magnetic_order": "none"}, "notes_on_the_results": {"notes": ["With 2% less and more volume (steps of 0.02 in ln V), and the shape and atoms relaxed, the pressure changes by +0.23 and −0.19 GPa, which is a bulk modulus of 10.6 GPa. Each 1% of volume changes a by 0.38%, b by 0.23% and c by 0.36%, and the angles too.", "The r²SCAN+rVV10 gap changes by −36 meV when squeezed and by +35 meV when stretched, so dE/d ln V is 1.78 eV and dE/dP is −167.3 meV per GPa.", "The gap stays direct, so the least direct gap has nearly the same slope.", "Its elastic constants didn't settle whether the structure is mechanically stable, and these results are for it with its symmetry kept.", "The remaining notes are on the crystal's structure and ground state.", "Its volume ends 6% smaller than in the measured structure from which it began. The calculation leaves out thermal and zero-point expansion."]}, "run_times": {"this_property": ["r²SCAN+rVV10 relaxation in a fixed cell, 9 runs (60 atoms, 100 k-points): from 16 s (1 step) to 61 s (5 steps) on 16 vCPUs (Intel Xeon), summing to 6.3 min.", "r²SCAN+rVV10 single point with band energies, 3 runs (60 atoms, 24 k-points, bands at 32 k-points): 9 to 22 s each on 16 vCPUs, summing to 41 s.", "Together these used 1.9 vCPU-hours."]}}